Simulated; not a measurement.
{"formula": "C9H12N2O4", "space_group": "Cc", "property": "Bader charges", "method": {"name": "r²SCAN+rVV10, with Bader's analysis of the density", "program": "our DFT code", "known_error": "In our tests on over 100 crystals, our DFT code's and VASP's mean charges of an element differed by 0.01 e in the median, and by about 0.3 e at most, in perchlorates, where our DFT code's match a calculation with all the electrons."}, "notes": ["Sites are numbered by element in the order of the structure's list, and are given only where an element's atoms differ by 0.05 e or more.", "A Bader charge is not an oxidation state: in a salt it's usually smaller, and in an alloy it also counts how the atoms share the space.", "Our own script averages the atoms' charges, and gives any maximum of the density on a bond between two like atoms of a non-metal or metalloid to those atoms.", "The remaining notes are on the crystal's structure and ground state.", "In a crystal of molecules, the gap in r²SCAN+rVV10 was typically 35 to 45% narrower than by G₀W₀ in our tests."], "caution": "The crystal's structure or ground state is in some doubt; see the notes after the results.", "values": {"mean_charges_e": {"C": 0.59, "H": 0.21, "O": -1.26, "N": -1.36}, "charges_of_unlike_sites_e": {"C1": 0.01, "C2": 0.01, "C3": 1.73, "C4": -0.01, "C5": 0.4, "C6": 0.4, "C7": 1.09, "C8": 0.0, "C9": 1.65, "H1": 0.01, "H2": 0.65, "H3": 0.01, "H4": 0.17, "H5": 0.06, "H6": 0.58, "H7": 0.19, "H8": 0.22, "H9": 0.05, "H10": 0.54, "H11": 0.02, "H12": 0.0}, "mean_basin_volumes_Å3": {"C": 8.3, "H": 5.3, "O": 17.3, "N": 14.7}}, "structure": {"cell": {"a": 14.014, "b": 8.968, "c": 9.956, "beta": 127.9}, "sites": [["C", "4a", -0.0044, 0.0141, 0.0172], ["C", "4a", 0, 0.2282, 0.5], ["C", "4a", 0.0394, 0.3081, 0.6615], ["C", "4a", 0.0846, 0.098, 0.5302], ["C", "4a", 0.1864, 0.327, 0.2207], ["C", "4a", 0.2506, 0.2592, 0.3755], ["C", "4a", 0.2977, 0.1519, 0.2235], ["C", "4a", 0.3999, 0.3891, 0.9448], ["C", "4a", 0.4718, 0.1635, 0.8653], ["H", "4a", 0.0262, 0.053, 0.1417], ["H", "4a", 0.035, 0.4906, 0.308], ["H", "4a", 0.0898, 0.0867, 0.4256], ["H", "4a", 0.1219, 0.4168, 0.1684], ["H", "4a", 0.1753, 0.1056, 0.65], ["H", "4a", 0.1764, 0.2745, -0.0003], ["H", "4a", 0.2543, 0.2782, 0.4851], ["H", "4a", 0.3361, 0.0769, 0.1835], ["H", "4a", 0.3334, 0.3911, 0.8065], ["H", "4a", 0.376, 0.0767, 0.4708], ["H", "4a", 0.3524, 0.3762, -0.001], ["H", "4a", 0.4715, 0.3897, 0.4348], ["O", "4a", 0.0617, 0.4286, 0.4137], ["O", "4a", 0.1147, 0.2469, 0.8014], ["O", "4a", 0.376, 0.1622, 0.7214], ["O", "4a", 0.4871, 0.0677, 0.1412], ["N", "4a", 0.2177, 0.2589, 0.1294], ["N", "4a", 0.3192, 0.1502, 0.374]], "relaxed_in": "r²SCAN+rVV10", "starting_structure": "a measured one from the Crystallography Open Database"}, "ground_state": {"method": "r²SCAN+rVV10", "program": "our DFT code", "energy_above_hull_meV_per_atom": 191, "magnetic_order": "none"}, "notes_on_the_results": {"notes": ["The basins leave out 4% of the cell, where the density is under 0.001 electrons per bohr³.", "The remaining notes are on the crystal's structure and ground state.", "Its volume ends 7% smaller and its cell's a ends 6% shorter than in the measured structure from which it began. The calculation leaves out thermal and zero-point expansion."]}, "run_times": {"this_property": ["Our DFT code, r²SCAN+rVV10 single point with Bader charges (54 atoms, 84 k-points): 56 s on 16 vCPUs (Intel Xeon)."]}}